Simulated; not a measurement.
{"series": "Exchange of hydroxide, oxide or water for C₂H₂O₄, to give M(IV) with 1 × oxalate, at a net charge of 0", "what_changes": "the element M", "about": "These values are gathered from the members' own records, and the series may have further members that aren't given here. A pair of members is compared in the methods that have both. The methods disagree on it if two put it in opposite orders, each by more than any stated margin, and it's otherwise too close to tell if one is within that margin. Signs are counted likewise. A percentage is null where the mean size is within the margin. Agreement between methods doesn't show that they're right.", "quantities": [{"quantity": "log₁₀ K of exchange, with 12 outer waters", "methods_and_checks": ["Single points in def2-TZVPD and SMD water, with any CCSD(T) in a local approximation (DLPNO) and near its basis limit, on B3LYP-D4's structures and vibrations of the lowest forms that a learned potential proposed, at 25 °C. Any CCSD(T) has ωB97M-V's outer waters. All methods share their arrangements, which scatter by about 6 kJ/mol a solute, so small differences between members may be chance. We found too few measured constants of this sort to check it. As a rough guide, this is the check of our binding constants. Against 553 binding constants that were measured, or follow from measured constants, ωB97M-V's values with 12 outer waters were 2.5 powers of ten off on average (50% of their mean size), with a mean error of +1.8.", {"for": ["Ti"], "about": "The local approximation can err more for a metal's oxo ions than for other species. On seven such reactions it was within 0.04 eV of canonical CCSD(T) for four, and off by 1.0, 2.2 and 2.3 powers of ten for the rest, the last being for HMnO₄'s pKa with no outer waters, which it puts at −2.0 against the canonical −4.3 (about 50% off)."}], "agreement": {"margin": 0.5, "all methods": {"on_each_pair's_order": {"agree": 40, "disagree": 2, "too_close_to_tell": 3}}, "PBE0-D3(BJ) against ωB97M-V": {"on_each_pair's_order": {"agree": 41, "disagree": 0, "too_close_to_tell": 4}, "mean_difference": -0.23, "mean_absolute_difference_as_percent_of_the_mean_size": 14.2}, "r²SCAN-D4 against ωB97M-V": {"on_each_pair's_order": {"agree": 41, "disagree": 1, "too_close_to_tell": 3}, "mean_difference": -1.21, "mean_absolute_difference_as_percent_of_the_mean_size": 13.3}, "CCSD(T) against ωB97M-V": {"on_each_pair's_order": {"agree": 19, "disagree": 0, "too_close_to_tell": 2}, "mean_difference": 0.143, "mean_absolute_difference_as_percent_of_the_mean_size": 13.3}}}, {"quantity": "log₁₀ K of exchange, with no outer waters", "methods_and_checks": ["Single points in def2-TZVPD and SMD water, with any CCSD(T) in a local approximation (DLPNO) and near its basis limit, on B3LYP-D4's structures and vibrations of the lowest forms that a learned potential proposed, at 25 °C. Each species' form was chosen by ωB97M-V, allowing for outer waters, and so needn't be its lowest without them, or in another method. We found too few measured constants of this sort to check it. As a rough guide, this is the check of our binding constants. Against 553 binding constants that were measured, or follow from measured constants, ωB97M-V's values with no outer waters were 9.3 powers of ten off on average (185% of their mean size), with a mean error of +9.3.", {"for": ["Ti"], "about": "The local approximation can err more for a metal's oxo ions than for other species. On seven such reactions it was within 0.04 eV of canonical CCSD(T) for four, and off by 1.0, 2.2 and 2.3 powers of ten for the rest, the last being for HMnO₄'s pKa with no outer waters, which it puts at −2.0 against the canonical −4.3 (about 50% off)."}], "agreement": {"margin": 0.5, "all methods": {"on_each_pair's_order": {"agree": 33, "disagree": 4, "too_close_to_tell": 8}}, "PBE0-D3(BJ) against ωB97M-V": {"on_each_pair's_order": {"agree": 35, "disagree": 0, "too_close_to_tell": 10}, "mean_difference": -0.11, "mean_absolute_difference_as_percent_of_the_mean_size": 5.6}, "r²SCAN-D4 against ωB97M-V": {"on_each_pair's_order": {"agree": 35, "disagree": 3, "too_close_to_tell": 7}, "mean_difference": -0.05, "mean_absolute_difference_as_percent_of_the_mean_size": 4.5}, "LC-ωPBE-D3(BJ) against ωB97M-V": {"on_each_pair's_order": {"agree": 36, "disagree": 0, "too_close_to_tell": 9}, "mean_difference": 0.23, "mean_absolute_difference_as_percent_of_the_mean_size": 5.6}, "CCSD(T) against ωB97M-V": {"on_each_pair's_order": {"agree": 25, "disagree": 1, "too_close_to_tell": 2}, "mean_difference": -0.075, "mean_absolute_difference_as_percent_of_the_mean_size": 12.8}}}, {"quantity": "the product's shortest bond from the centre to that ligand, in Å", "methods_and_checks": ["B3LYP-D4 in C-PCM water, with no outer waters. Each species' form was chosen by ωB97M-V, allowing for outer waters, and so needn't be its lowest without them, or in another method."]}]}